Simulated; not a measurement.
{"step": "Cu(cyclo[CCH2CH2CHCHCH2CH2CH])* → Cu* + cyclo[CCH2CH2CHCHCH2CH2CH]*", "face": "θ-CuAl₂(101)", "about": "Part of a network of reactions for the thermal atomic layer deposition of CuAl2 on itself. The slab was cut from the crystal at rev-vdW-DF2's lattice (a = 6.044, c = 4.870 Å), and is 6.3 Å thick, with its lowest 42% of atoms held and Al and Cu outermost. In rev-vdW-DF2 its surface energy is 20% above that of the lowest face that was tried, (001), at chemical potentials midway between those of the film's equilibria with its two neighbouring solids. In rev-vdW-DF2's tests of this slab with Cl, CO and an adatom, a finer k-mesh than the energies' moved an energy of adsorption by up to 0.03 eV (2.5%), a wider cell (where the site was the same) by 0.01 eV (1.1%), and more held layers by 0.11 eV (10.4%), where the percentages are of those energies' mean size. By rev-vdW-DF2's static energies this ending would take up more Al even at the film's Al-poor limit, so a lone fragment here binds to a face that would probably be partly covered. The film is taken to be this form of the crystal, though it may grow in another, or be amorphous.", "method": "Plane-wave PAW DFT in our DFT code. rev-vdW-DF2 made the structures and vibrations, from starts that learned potentials proposed, and r²SCAN+rVV10, optB88-vdW and RPBE are single points on those structures. optB88-vdW is close kin to rev-vdW-DF2, so their agreement shows little, and RPBE has no dispersion, so it binds large fragments too weakly. A star marks what is adsorbed. Each fragment is alone in its cell on a clean face, where a film that grows is crowded and rough. Energies are electronic, with no zero-point energy unless they say so. The slab is Al48Cu24, with its lowest 30 atoms held, in a cell of 1.41 nm² by 25 Å, with a dipole correction. Its k-mesh is 2×2 shifted for structures and 3×3 shifted for energies, which are extrapolated from a Gaussian smearing of 0.2 eV. Each energy had a search for lower electronic states. rev-vdW-DF2's also tested for a magnet, and the other methods have spin only where it found one. Wavenumbers are with the slab held still, so by the reduced mass the stretch of a bond to one of its atoms is too low, by up to about half where that atom is much the lighter. Reactants and products are each at their lowest found, and apart, from runs that aren't among those timed here. Atoms count as bonded within 1.22 times the sum of their covalent radii plus 0.1 Å, and hollows of different stacking aren't told apart.", "search": "The learned potential PET-MAD began 32 scans, and refined the lowest, which it also tried at 24 other places. Another learned potential climbed from 32 copies of the lowest tops. DFT tried 3 of the lowest paths, and a lower one may exist. Moves between sites and conformers are taken to be faster than the step. One calculator jumped between all these structures, which is the likely cause of any warning on its trajectory's energy.", "known_errors": ["Against 15 barriers of small molecules on Ru, Rh, Ir and NiAl, derived from measurements (three are those of functionals that match molecular beams, one of them RPBE), the mean absolute error was 0.41 eV (46% of the mean size) in rev-vdW-DF2, 0.50 (55%) in r²SCAN+rVV10, 0.35 (39%) in optB88-vdW and 0.16 (18%) in RPBE. On average rev-vdW-DF2 put the 7 from the gas 0.56 eV (77%) too low, the 5 splittings on the surface 0.29 eV (31%) too low and the 3 recombinations 0.28 eV (22%) too high. In rev-vdW-DF2, 29 differences between them of over 0.2 eV (0.87 on average) were 58% off, and 86% had the right sign. So rev-vdW-DF2 missed our pass mark (0.2 eV and 25%, with differences under 50% off and 85% right in sign). RPBE met it. Trends between faces are barely tested. No measured case had a halogen, a precursor or a large ligand, or was on Mo or a silicide.", "In all 26 whole reactions that were checked against tabulated enthalpies (of metal halides, carbonyls and RuO₄), all four methods put the way from the gaseous precursor to the film too far uphill, by a mean 1.6 to 1.9 eV a molecule (47% to 57% of the mean size). Their spread doesn't show this error, and how it's shared among the steps is unknown.", "A random 162 steps were searched again on PET-MAD alone, about three times as hard and from another seed. In rev-vdW-DF2 its top was over 0.1 eV lower (about 14% of a typical barrier) in 24, and that much higher in 11. Only 10 of the lower ones were converged saddles that lead to the products, and those were at most 0.5 eV lower.", "As a test of the program alone, VASP made r²SCAN+rVV10 single points on the same structures for 1099 steps of smaller fragments without spin. Its barriers differed from our DFT code's by a mean 0.004 eV (0.6% of their mean size), and by at most 0.03."], "outcome": "The top is a saddle that was converged on DFT's forces, with a negative curvature along its mode. DFT relaxations from its two sides gave the structures before and after it. Those could stop at 0.05 eV/Å, so either may be a shelf and no true minimum. The saddle's mode hardly changes the reacting Cu–C distance, so it's mainly another motion, such as a turn, a slide or an approach to the slab.", "top_above_the_reactants_eV": {"rev-vdW-DF2": 0.24, "r²SCAN+rVV10": 0.19, "optB88-vdW": 0.2, "RPBE": 0.26, "range": "0.07 eV, 31% of their mean size (0.05 eV without RPBE)"}, "reaction_energy_eV": {"rev-vdW-DF2": -0.12, "r²SCAN+rVV10": -0.12, "optB88-vdW": -0.13, "RPBE": -0.3, "range": "0.18 eV, 107% of their mean size (0.01 eV without RPBE)", "signs": "agree"}, "rates": {"about": "By transition-state theory, at kT/h over the highest in free energy of the top and the two sides, with no tunnelling, diffusion or count of equivalent paths. Where two fragments meet, a constant is per site, and is to be multiplied by both coverages. The adsorbate's atoms vibrate harmonically on a rigid slab, with imaginary modes and those under 50 cm⁻¹ raised to that, which understates the entropy of what is loosely bound.", "°C": [200, 300, 400], "forward": {"rev-vdW-DF2_zero_point_change_to_the_top_eV": 0.0, "rev-vdW-DF2_prefactor_over_the_top_at_300_°C_per_s": "6.9e+11", "log10_rate_constant_per_s": {"rev-vdW-DF2": [9.3, 9.7, 10.1], "r²SCAN+rVV10": [9.8, 10.1, 10.4], "optB88-vdW": [9.7, 10.1, 10.3], "RPBE": [9.1, 9.5, 9.9], "range": [0.7, 0.6, 0.5], "range_without_RPBE": [0.5, 0.4, 0.3]}}, "backward": {"rev-vdW-DF2_zero_point_change_to_the_top_eV": 0.0, "rev-vdW-DF2_prefactor_over_the_top_at_300_°C_per_s": "4.7e+11", "log10_rate_constant_per_s": {"rev-vdW-DF2": [7.9, 8.5, 9.0], "r²SCAN+rVV10": [8.3, 8.9, 9.3], "optB88-vdW": [8.2, 8.8, 9.2], "RPBE": [5.8, 6.8, 7.5], "range": [2.5, 2.1, 1.8], "range_without_RPBE": [0.4, 0.4, 0.3]}}}, "in_rev-vdW-DF2": {"apart": {"Cu(cyclo[CCH2CH2CHCHCH2CH2CH])*": "Cu to 4 Al and 1 Cu; C to 1 Al", "Cu*": "Cu to 5 Al and 1 Cu", "cyclo[CCH2CH2CHCHCH2CH2CH]*": "C to 1 Al and 1 Cu; C to 1 Cu"}, "along_the_path": {"before": {"eV_against_the_top_on_the_structures_mesh": -0.05, "parting_Cu1–C11_Å": 2.15, "bonded": "Cu to 2 Al and 1 Cu; C to 1 Al"}, "top": {"eV_against_the_top_on_the_structures_mesh": 0.0, "parting_Cu1–C11_Å": 2.11, "bonded": "Cu to 2 Al and 1 Cu; C to 1 Al"}, "after": {"eV_against_the_top_on_the_structures_mesh": -0.29, "parting_Cu1–C11_Å": 3.36, "bonded": "Cu to 5 Al and 1 Cu; C to 1 Al and 1 Cu"}}, "at_the_top": {"bonds_to_the_slab_Å": {"Cu1–Cu(s)": [2.41], "Cu1–Al(s)": [2.46, 2.54], "C2–Al(s)": [2.01]}, "own_bonds_Å": {"C2–C3": 1.36, "C3–C5": 1.51, "C5–C8": 1.54, "Cu1–C11": 2.11, "C8–C11": 1.51, "Cu1–C13": 2.14, "C11–C13": 1.38, "C13–C15": 1.51, "C2–C18": 1.52, "C15–C18": 1.55}, "bader_charge_e": -0.89, "bader_charges_e": {"Cu1": -0.21, "C2": -0.67, "C3": -0.06, "C5": 0.05, "C8": 0.05, "C11": -0.11, "C13": -0.1, "C15": 0.05, "C18": 0.02}, "work_function_eV": {"clean": 4.6, "with_it": 3.73}, "d_band_centre_of_the_bonded_atoms_when_clean_eV": -3.3, "largest_move_of_a_slab_atom_Å": 0.14, "wavenumbers_cm-1": "32 48 80 85 110 138 156 169 182 208 262 284 319 356 389 468 515 654 684 710 763 809 821 841 863 896 942 966 988 1005 1052 1073 1159 1174 1183 1217 1235 1294 1299 1322 1337 1342 1376 1397 1409 1429 1464 1529 1554 2873 2897 2901 2940 2947 2954 2978 2987 3008 3013 3026", "structure_Å": "Cu1 0.00 0.00 1.25; C2 -2.44 1.42 1.71; C3 -2.82 0.30 2.37; H4 -3.50 -0.40 1.86; C5 -2.46 -0.11 3.78; H6 -3.27 -0.74 4.18; H7 -2.40 0.77 4.43; C8 -1.16 -0.94 3.88; H9 -0.98 -1.18 4.95; H10 -1.31 -1.91 3.38; C11 0.11 -0.33 3.34; H12 0.96 -1.03 3.32; C13 0.41 1.00 3.10; H14 1.47 1.22 2.92; C15 -0.48 2.20 3.35; H16 -0.93 2.10 4.35; H17 0.17 3.08 3.40; C18 -1.57 2.52 2.30; H19 -2.24 3.29 2.73; H20 -1.06 3.04 1.46; Al(s) 0.25 1.45 -0.81; Cu(s) -1.78 -0.22 -0.37; Al(s) -0.15 -2.08 -0.05; Al(s) -3.25 1.96 -0.05"}}, "doubts": ["Some of these results are doubtful; see the notes after them."], "notes_on_the_results": {"doubts": ["On a rigid slab the saddle has no imaginary mode, so its lowest one is left out of the rates."]}, "run_times": ["a search for a fragment's poses with the learned potential PET-MAD (92 atoms): 939 s on 16 vCPUs (Intel Xeon).", "a search for a step's saddles with the learned potential PET-MAD (92 atoms): 1,216 s on 16 vCPUs (AMD EPYC).", "rev-vdW-DF2 search for a saddle and its ends in our DFT code, with the learned potential PET-MAD choosing the steps, 2 runs (92 atoms): 502 to 1,384 s each on 16 vCPUs (AMD EPYC).", "rev-vdW-DF2 relaxation of a slab in our DFT code (72 atoms): 53 s on 16 vCPUs (Intel Xeon).", "rev-vdW-DF2 single point on a slab in our DFT code, with a search for lower electronic states, 3 runs (72 to 92 atoms): 18 to 377 s each on 16 vCPUs (AMD EPYC, Intel Xeon).", "r²SCAN+rVV10 single point on a slab in our DFT code, with a search for lower electronic states, 2 runs (72 to 92 atoms): 320 to 322 s each on 16 vCPUs (Intel Xeon).", "optB88-vdW single point on a slab in our DFT code, with a search for lower electronic states, 2 runs (72 to 92 atoms): 32 to 50 s each on 16 vCPUs (AMD EPYC, Intel Xeon).", "RPBE single point on a slab in our DFT code, with a search for lower electronic states, 2 runs (72 to 92 atoms): 27 to 50 s each on 16 vCPUs (AMD EPYC).", "searches for saddles and their ends with a learned potential, and not DFT (92 atoms): 59 s on one shared H100.", "rev-vdW-DF2 force constants of an adsorbate by finite differences in our DFT code, 4 runs (92 atoms): 458 to 1,386 s each on 16 vCPUs (AMD EPYC, Intel Xeon)."]}